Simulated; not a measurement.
{"formula": "TaNbW2", "space_group": "P4/mmm", "property": "plasma frequency and Fermi velocity", "method": {"name": "r²SCAN", "program": "The DFT code and BoltzTraP2 26.3.1", "known_error": "In our tests on 28 metals, its plasma frequencies missed the measured ones by 13% in the median and were mostly too high, most of all in the magnets Fe and FeSn, at 1.7 and 2.6 times the measured."}, "notes": ["BoltzTraP2 interpolated the bands from 264 irreducible k-points. The sums over the Fermi surface are at 300 K, without spin–orbit coupling. The plasma frequency is Drude's, unscreened. All electrons are taken to have one mean free path λ, which isn't calculated. Correlations that make electrons heavier are left out."], "values": {"plasma_frequency_eV": 7.94, "rms_fermi_velocity_1e5_m_per_s": 7.55, "resistivity_times_mean_free_path_1e-16_ohm_m2": 6.72, "lowest_plasma_frequency_eV": 7.93, "highest_plasma_frequency_eV": 7.94, "resistivity_times_mean_free_path_along_best_axis_1e-16_ohm_m2": 6.59, "resistivity_times_mean_free_path_along_worst_axis_1e-16_ohm_m2": 6.98}, "structure": {"cell": {"a": 3.225, "c": 6.458}, "sites": [["Ta", "1a", 0, 0, 0], ["Nb", "1b", 0, 0, 0.5], ["W", "2h", 0.5, 0.5, 0.2504]], "relaxed_in": "r²SCAN", "starting_structure": "a calculated one from the Alexandria database"}, "ground_state": {"method": "r²SCAN", "program": "dft", "energy_above_hull_meV_per_atom": 23, "magnetic_order": "none"}, "notes_on_the_results": {"notes": ["The plasma frequency is 7.94 eV in the ab plane and 7.93 along c, with a root mean square of 7.94. On their own k-mesh, these sums have 0.71 states per eV and atom at the Fermi level.", "The resistivity times λ is 6.59 × 10⁻¹⁶ Ω m² in the ab plane and 6.98 along c, with a harmonic mean of 6.72."]}, "run_times": {"this_property": ["r²SCAN single point with band energies, 3 runs (4 atoms, 648 k-points): from 7 s (bands at 108 k-points) to 12 s (bands at 320 k-points) on 4 vCPUs, summing to 27 s.", "BoltzTraP2, band interpolation and Boltzmann transport, 2 runs (4 atoms, 6 bands): 12 s (108 irreducible k-points) and 12 s (264 irreducible k-points) on 4 vCPUs (AMD EPYC).", "Together these used 3.4 vCPU-minutes."]}}